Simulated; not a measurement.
{"material": "amorphous SiO₂/largely crystalline HfO₂ with an oxide layer of U, at 10.9×10¹⁴ cations/cm²", "family": "thinner and thicker dipole layers between amorphous silica and largely crystalline hafnia", "design": {"dopant": "U", "codopant": null, "share": 50, "cations": 12}, "added_cations_1e14_per_cm2": {"U": 10.88}, "method": "Learned potentials made this structure. NEP89 quenched the two films, and PET-MAD relaxed them, and then, with every mass set to 25 u, melted the middle of the stack at 5000 K, held it at 3200 K for 4.5 ps, cooled it to 1400 K in 9 ps and then to 100 K, and relaxed it. r²SCAN at 500 eV (PAW, Γ point, dipole correction) then relaxed it for up to 12 steps, towards 0.12 eV/Å. Atoms tagged 0 stayed where the potentials put them, and those tagged 2 moved as one body. The undoped stacks' and crystalline oxides' values were calculated beforehand in the DFT code, with the same PAW files. A threshold shift is the vacuum step of a blank, which is the same stack with a layer of HfO₂, less this stack's. The blank's layer has as many cations as this one. What HSE06 adds to the blank is taken from a blank with eight. No cell was tested for whether bonds still join the silica to the hafnia.", "check_against_measurements": "At this dose the method failed its check. With La, Al and Y, mean shifts from the blank were 0.37 V off, where predicting no shift gives 0.29, though the three came out in the measured order. From the stack with no layer, which wasn't the check's zero, they were 0.20 V off. The measured values were interpolated or scaled from other doses, and the other elements and quantities are unchecked at this one. No measured shift was compared for U.", "limits": "There is no silicon channel, gate metal or fixed charge, and the layer was put at the interface by hand. The potentials have no explicit long-range electrostatics. PET-MAD's energies favour large dipoles more than r²SCAN's do, so it probably exaggerates differences between layers. The slab's free faces can set its gap. The melt's height is fixed by an assumed volume for each oxide, which the added thickness mostly repeats.", "note": "This is one small glass. Its step scatters from glass to glass by 0.6 to 1.2 V, depending on the layer, so only the mean of many is a prediction. A state's shares are as the DFT code divides it among the atoms, and another division would give other shares.", "zero_of_the_shifts": "The blank only adds HfO₂ to HfO₂, which should shift nothing, yet its vacuum step lies 0.41 ± 0.05 V from that of the stack with no layer, for an unknown cause. So the zero of these shifts is unsure by about that much, and those from the blank were mostly more negative than the measured ones. This layer's mean shift is negative from the blank and positive from the stack with no layer, so the calculation doesn't show which way it moves a threshold.", "threshold_shift_of_all_cells_V": {"mean": -0.301, "standard_error": 0.068, "cells": 117, "mean_from_the_stack_with_no_layer": 0.096}, "r2SCAN": {"vacuum_step_hafnia_less_silica_eV": -1.642, "slab_gap_eV": 1.367, "highest_filled_state_shares": {"O": 0.95, "Si": 0.0, "Hf": 0.05, "U": 0.0}, "lowest_empty_state_shares": {"O": 0.1, "Si": 0.0, "Hf": 0.0, "U": 0.89}, "threshold_shift_V": -0.289, "largest_force_left_eV_per_angstrom": 0.354, "dopants": {"U": {"effective_coordination_number": 4.28, "oxygen_bond_angstrom": 1.992, "share_of_its_oxygens_on_Si": 0.17, "share_of_its_oxygens_on_Hf": 0.39}}, "Si_O_Si_bridges": 44, "oxygens_on_one_Si": 8, "O_O_bonds": 0}, "structure_from_the_learned_potentials": {"cell_angstrom": [10.5, 10.5, 32.0], "elements": "O O O Si O Si O Si O O O Si Si O Si O Si O O Si O O O Si Si O O O Si Si O Si O Si O Si O Si O Si O O Si O Si O O O O Si O O O O O O O O O O Si O Si O Si O O O O O Si O O O O O Hf O Hf Hf Hf Hf O O O O Hf O O Hf O O Hf O O Hf O O Hf O O O Hf O O O O Hf O Hf Hf O O O Hf O Hf O Hf O Hf O O Hf O O O O O O O O O O Hf Hf O Hf O Hf O O Hf O O U O O O U U O U O O O O O O O O O O O O O U U O O O U O U O O O O O O U O O O O U U O O U O O", "tags": "000101100101110000010110110111000110101010011011010010101100001101010001111121112211212122222212221121112121221222111212111222212112112122122112111111111111111111111111111111111111111111111111", "positions_angstrom": [[5.747, 2.725, 7.388], [1.735, 3.892, 5.42], [0.318, 4.396, 7.566], [6.293, 3.048, 8.861], [6.294, 5.914, 7.248], [4.874, 3.659, 11.322], [1.304, 3.756, 10.023], [0.259, 4.372, 5.939], [9.318, 0.576, 5.158], [9.693, 4.643, 12.767], [5.131, 6.697, 5.153], [9.715, 9.653, 10.384], [0.467, 4.885, 9.161], [1.554, 3.705, 12.77], [8.843, 1.992, 5.818], [10.344, 5.91, 5.536], [7.461, 5.685, 8.35], [9.013, 8.357, 5.798], [1.593, 8.544, 7.522], [6.965, 8.198, 10.095], [6.5, 4.325, 5.198], [5.709, 8.949, 9.388], [7.36, 0.487, 12.067], [5.953, 2.95, 5.799], [1.553, 7.942, 9.042], [6.691, 8.21, 11.659], [3.918, 0.04, 8.385], [9.589, 5.033, 10.092], [8.799, 4.462, 11.436], [4.247, 8.947, 8.733], [9.634, 3.344, 5.328], [9.035, 6.769, 6.0], [1.346, 0.962, 8.19], [1.882, 2.967, 11.345], [5.972, 2.684, 12.071], [6.416, 5.857, 5.619], [0.433, 8.717, 9.864], [2.049, 9.017, 6.04], [6.728, 1.741, 9.708], [10.226, 0.905, 8.221], [7.092, 6.658, 9.572], [4.352, 7.884, 7.491], [3.193, 3.701, 6.148], [1.24, 6.329, 9.098], [6.251, 5.461, 12.952], [0.735, 9.336, 5.182], [3.033, 8.318, 9.636], [7.591, 5.794, 17.591], [9.304, 1.963, 7.387], [7.192, 1.851, 11.288], [8.743, 6.346, 7.573], [9.842, 10.011, 7.494], [6.234, 6.903, 13.669], [4.4, 3.028, 5.235], [8.349, 8.982, 9.834], [3.531, 5.275, 6.629], [5.233, 3.878, 9.758], [3.475, 2.926, 11.292], [7.236, 1.981, 5.483], [2.794, 10.474, 6.147], [9.833, 9.723, 5.894], [7.792, 6.409, 5.045], [0.133, 3.628, 13.584], [8.45, 2.892, 11.249], [3.943, 6.858, 6.255], [9.77, 0.674, 9.746], [7.516, 4.09, 8.668], [3.575, 10.31, 16.032], [2.828, 7.73, 5.442], [3.059, 2.506, 7.27], [2.815, 0.906, 7.5], [1.824, 1.618, 15.068], [6.17, 7.864, 18.997], [9.31, 5.46, 22.958], [2.237, 5.564, 23.208], [3.852, 5.321, 21.298], [0.531, 5.654, 26.525], [4.889, 9.639, 13.361], [3.912, 0.247, 18.136], [0.605, 1.535, 22.79], [2.282, 8.319, 25.42], [7.53, 5.655, 26.525], [2.227, 9.624, 13.466], [8.319, 8.646, 14.071], [7.531, 6.907, 24.941], [2.794, 4.616, 16.8], [9.28, 8.318, 25.423], [10.462, 10.028, 14.798], [7.528, 4.183, 25.137], [5.777, 3.067, 25.427], [0.529, 9.433, 25.137], [9.279, 4.507, 26.952], [7.532, 0.402, 26.531], [7.528, 1.656, 24.949], [9.278, 7.942, 23.363], [0.53, 0.402, 26.531], [5.785, 9.755, 26.952], [2.28, 4.505, 26.955], [7.191, 1.417, 19.145], [7.033, 10.375, 20.291], [7.533, 9.436, 25.134], [5.784, 8.066, 23.248], [9.417, 4.064, 21.422], [2.983, 1.946, 17.715], [5.775, 1.699, 26.904], [5.906, 8.423, 15.6], [2.278, 6.947, 26.893], [7.559, 6.607, 22.904], [5.78, 6.95, 26.895], [4.029, 5.655, 26.523], [5.549, 4.061, 21.458], [4.027, 4.182, 25.135], [9.278, 9.754, 26.955], [9.282, 1.697, 26.904], [7.551, 6.35, 19.597], [0.156, 0.213, 21.313], [2.302, 4.16, 21.77], [2.278, 1.695, 26.906], [0.439, 6.767, 22.894], [5.778, 4.509, 26.949], [4.188, 1.558, 22.848], [5.606, 2.948, 23.211], [1.685, 8.125, 16.179], [2.278, 3.064, 25.43], [0.53, 6.906, 24.94], [4.03, 6.907, 24.94], [2.283, 9.753, 26.95], [4.598, 2.617, 15.346], [9.282, 6.948, 26.897], [7.347, 7.633, 21.204], [2.422, 0.293, 22.485], [0.53, 1.655, 24.948], [2.208, 2.781, 23.315], [5.012, 6.28, 16.869], [9.278, 3.067, 25.429], [4.05, 6.731, 22.842], [4.027, 1.656, 24.948], [5.783, 8.319, 25.421], [9.559, 2.78, 23.042], [4.032, 0.402, 26.53], [4.035, 9.435, 25.137], [0.49, 7.2, 13.831], [5.862, 9.187, 21.291], [0.53, 4.182, 25.138], [2.124, 8.225, 19.4], [0.761, 0.38, 13.256], [10.105, 2.08, 13.444], [9.361, 4.997, 19.36], [3.968, 8.567, 17.788], [0.039, 1.353, 19.422], [6.703, 6.607, 15.795], [2.147, 5.752, 19.065], [10.248, 7.82, 15.317], [4.891, 5.047, 12.155], [5.337, 0.075, 22.547], [4.168, 7.878, 21.08], [5.587, 5.496, 19.532], [5.765, 5.572, 22.949], [6.295, 4.607, 14.371], [9.929, 9.794, 11.967], [0.378, 4.016, 15.132], [0.63, 7.926, 21.231], [1.439, 1.414, 11.529], [4.029, 10.189, 20.141], [8.244, 2.991, 15.08], [6.297, 2.755, 20.207], [0.519, 6.656, 19.258], [2.22, 9.336, 21.052], [9.108, 0.558, 18.422], [3.816, 2.814, 21.293], [7.564, 4.995, 21.225], [6.705, 9.327, 13.449], [9.369, 7.534, 19.303], [2.246, 3.056, 16.144], [10.488, 5.788, 17.145], [1.666, 0.238, 19.18], [0.235, 2.917, 17.691], [0.599, 5.312, 21.233], [3.515, 7.066, 14.378], [8.478, 6.048, 15.257], [3.458, 8.656, 15.161], [6.714, 0.625, 14.916], [0.853, 2.748, 21.052], [7.85, 3.045, 17.562], [5.692, 0.949, 17.882], [9.248, 4.288, 17.129], [4.399, 6.967, 18.816], [9.313, 8.343, 16.751], [2.344, 8.129, 23.153], [6.452, 2.53, 15.153], [7.443, 5.247, 11.868], [8.947, 2.399, 20.172]]}, "structure_after_r2SCAN": {"cell_angstrom": [10.5, 10.5, 32.0], "elements": "O O O Si O Si O Si O O O Si Si O Si O Si O O Si O O O Si Si O O O Si Si O Si O Si O Si O Si O Si O O Si O Si O O O O Si O O O O O O O O O O Si O Si O Si O O O O O Si O O O O O Hf O Hf Hf Hf Hf O O O O Hf O O Hf O O Hf O O Hf O O Hf O O O Hf O O O O Hf O Hf Hf O O O Hf O Hf O Hf O Hf O O Hf O O O O O O O O O O Hf Hf O Hf O Hf O O Hf O O U O O O U U O U O O O O O O O O O O O O O U U O O O U O U O O O O O O U O O O O U U O O U O O", "tags": "000101100101110000010110110111000110101010011011010010101100001101010001111121112211212122222212221121112121221222111212111222212112112122122112111111111111111111111111111111111111111111111111", "positions_angstrom": [[5.747, 2.725, 7.388], [1.735, 3.892, 5.42], [0.318, 4.396, 7.566], [6.271, 3.09, 8.85], [6.294, 5.914, 7.248], [4.904, 3.78, 11.311], [1.279, 3.794, 10.012], [0.259, 4.372, 5.939], [9.318, 0.576, 5.158], [9.813, 4.791, 12.619], [5.131, 6.697, 5.153], [9.731, 9.649, 10.367], [0.456, 4.926, 9.132], [1.637, 3.718, 12.717], [8.843, 1.992, 5.818], [10.344, 5.91, 5.536], [7.461, 5.685, 8.35], [9.013, 8.357, 5.798], [1.593, 8.544, 7.522], [6.944, 8.199, 10.073], [6.5, 4.325, 5.198], [5.755, 8.978, 9.295], [7.396, 0.584, 12.015], [5.953, 2.95, 5.799], [1.581, 7.953, 9.038], [6.528, 8.281, 11.613], [3.918, 0.04, 8.385], [9.555, 5.122, 10.021], [8.785, 4.605, 11.392], [4.261, 8.955, 8.712], [9.634, 3.344, 5.328], [9.035, 6.769, 6.0], [1.346, 0.962, 8.19], [1.936, 3.0, 11.273], [5.994, 2.8, 12.091], [6.416, 5.857, 5.619], [0.459, 8.73, 9.864], [2.049, 9.017, 6.04], [6.68, 1.797, 9.725], [10.226, 0.905, 8.221], [7.08, 6.653, 9.582], [4.352, 7.884, 7.491], [3.193, 3.701, 6.148], [1.259, 6.348, 9.083], [6.234, 5.62, 12.997], [0.735, 9.336, 5.182], [3.059, 8.328, 9.638], [7.756, 5.709, 17.293], [9.304, 1.963, 7.387], [7.195, 1.965, 11.269], [8.743, 6.346, 7.573], [9.842, 10.011, 7.494], [6.167, 7.058, 13.738], [4.4, 3.028, 5.235], [8.365, 8.938, 9.903], [3.531, 5.275, 6.629], [5.259, 3.983, 9.746], [3.528, 2.997, 11.246], [7.236, 1.981, 5.483], [2.794, 10.474, 6.147], [9.833, 9.723, 5.894], [7.792, 6.409, 5.045], [0.17, 3.718, 13.424], [8.425, 3.032, 11.226], [3.943, 6.858, 6.255], [9.755, 0.67, 9.742], [7.516, 4.09, 8.668], [3.532, 10.635, 16.066], [2.828, 7.73, 5.442], [3.059, 2.506, 7.27], [2.815, 0.906, 7.5], [1.728, 1.673, 14.984], [6.737, 7.925, 18.158], [9.774, 5.889, 22.54], [2.675, 6.053, 22.744], [4.24, 5.828, 20.797], [0.969, 6.122, 26.105], [4.822, 9.85, 13.39], [4.214, 0.637, 18.063], [1.092, 2.01, 22.428], [2.72, 8.786, 25.0], [7.968, 6.122, 26.105], [2.248, 9.792, 13.654], [8.259, 8.719, 13.9], [7.97, 7.374, 24.521], [3.116, 4.699, 16.265], [9.718, 8.785, 25.003], [10.336, 10.178, 14.719], [7.967, 4.65, 24.717], [6.216, 3.535, 25.007], [0.968, 9.901, 24.717], [9.717, 4.974, 26.532], [7.97, 0.87, 26.111], [7.966, 2.124, 24.529], [9.684, 8.384, 22.924], [0.968, 0.869, 26.111], [6.223, 10.223, 26.532], [2.718, 4.972, 26.535], [7.653, 1.759, 18.846], [7.541, 10.635, 19.875], [7.971, 9.903, 24.714], [6.259, 8.498, 22.862], [9.86, 4.461, 20.975], [2.937, 2.191, 17.75], [6.213, 2.166, 26.484], [5.934, 8.74, 15.546], [2.717, 7.414, 26.473], [8.013, 7.024, 22.485], [6.218, 7.417, 26.475], [4.467, 6.122, 26.103], [5.99, 4.462, 21.05], [4.465, 4.649, 24.715], [9.716, 10.221, 26.535], [9.72, 2.164, 26.484], [8.05, 6.657, 19.193], [0.629, 0.71, 20.919], [2.728, 4.646, 21.302], [2.716, 2.162, 26.486], [0.815, 7.201, 22.459], [6.216, 4.976, 26.529], [4.625, 1.982, 22.433], [5.996, 3.412, 22.822], [1.542, 8.271, 16.565], [2.716, 3.532, 25.01], [0.968, 7.374, 24.52], [4.469, 7.375, 24.52], [2.721, 10.22, 26.53], [4.629, 2.567, 15.132], [9.721, 7.415, 26.477], [7.736, 7.981, 20.733], [2.829, 0.779, 22.229], [0.968, 2.122, 24.528], [2.633, 3.309, 22.884], [5.057, 6.516, 16.813], [9.716, 3.534, 25.009], [4.536, 7.132, 22.433], [4.465, 2.123, 24.528], [6.221, 8.786, 25.001], [10.026, 3.235, 22.606], [4.47, 0.869, 26.11], [4.473, 9.902, 24.717], [0.696, 7.492, 13.902], [6.345, 9.707, 21.077], [0.968, 4.649, 24.718], [2.729, 8.06, 19.347], [0.745, 0.475, 13.182], [10.11, 2.191, 13.304], [9.745, 5.306, 18.914], [4.347, 9.004, 17.733], [0.632, 1.758, 19.045], [6.9, 7.065, 15.854], [2.452, 5.812, 18.444], [10.169, 8.035, 15.245], [4.909, 5.167, 12.145], [5.944, 0.607, 22.342], [4.863, 8.271, 20.666], [6.122, 5.812, 19.309], [6.191, 5.998, 22.517], [6.209, 4.736, 14.394], [9.986, 9.819, 11.952], [0.452, 4.123, 14.959], [0.962, 8.532, 20.901], [1.508, 1.439, 11.462], [4.488, 10.673, 20.074], [8.302, 3.311, 14.775], [6.817, 3.031, 19.993], [1.022, 6.946, 18.626], [2.581, 9.706, 20.79], [9.796, 0.806, 18.158], [4.252, 3.28, 20.873], [8.039, 5.365, 20.88], [6.623, 9.473, 13.348], [9.918, 7.855, 18.829], [2.438, 3.131, 15.849], [10.601, 6.053, 16.63], [2.168, 0.11, 18.978], [0.534, 3.21, 17.364], [1.017, 5.792, 20.751], [3.43, 7.337, 14.603], [8.522, 6.254, 15.032], [3.384, 8.921, 15.356], [6.869, 0.834, 14.763], [1.337, 3.178, 20.574], [8.204, 3.093, 17.203], [5.976, 1.408, 17.702], [9.442, 4.484, 16.679], [4.8, 7.266, 18.69], [8.819, 8.401, 16.47], [2.844, 8.616, 22.658], [6.531, 2.718, 15.005], [7.473, 5.389, 11.96], [9.442, 2.732, 19.773]]}, "run_times": ["melt and quench of 2 cells with the learned potential PET-MAD, 64 runs (192 atoms): 3,184 to 7,906 s each on 4 vCPUs (AMD EPYC, Intel Xeon).", "r²SCAN relaxation, 128 runs (192 atoms): 1,016 to 10,690 s each on 16 vCPUs (AMD EPYC, Intel Xeon).", "HSE06 single point, 4 runs (192 atoms): 844 to 1,442 s each on 16 vCPUs (AMD EPYC)."]}